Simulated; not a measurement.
{"title": "Infrared bands before and after a step. First ligand exchange, on hydroxylated bixbyite In₂O₃(111), with 3.4 bridging OH per nm²: MoO₂Cl₂ binds at O–H and loses Cl as HCl", "sort": "first ligand exchange", "process": "Steps of this sort occur in a precursor's half-cycle of atomic layer deposition. These molecules and this surface are one of many combinations that were calculated for comparison, and need not be a working process.", "equation": "O–H* + MoO₂Cl₂ → O–MoO₂Cl* + HCl", "notation": "A star marks what is bound to the surface.", "surface": "hydroxylated bixbyite In₂O₃(111), with 3.4 bridging OH per nm²", "molecules": ["MoO₂Cl₂, dichlorodioxomolybdenum", "HCl, hydrogen chloride"], "series": [{"series": "on several surfaces: MoO₂Cl₂ binds at X–H and loses Cl as HCl", "what_changes": "the surface", "here": "hydroxylated bixbyite In₂O₃(111), with 3.4 bridging OH per nm²"}], "method": {"structures": "The slab was cut from the bulk crystal, with 3 trilayers, of which the lowest is held. Water was split on it, at places that were sought with the learned potential PET-MAD and ranked in r²SCAN+rVV10. Its back has the same ending, which is held too. The cell has r²SCAN+rVV10's own lattice constants. A learned potential (or in a few steps a rule) proposed the step's product, and r²SCAN+rVV10 in our DFT code relaxed it and the surface before the step. Lower forms may exist. The periodic cell is 14.32 by 14.32 Å at 120°, with about 10 Å of vacuum along z. For this record each method relaxed all but the 49 held atoms again, in that same cell, by our quasi-Newton optimiser on VASP's forces, to 0.015 eV/Å unless a doubt says otherwise.", "dft": "Plane-wave PAW DFT in VASP 6.6.1, with a cutoff of 520 eV, the Γ point alone, Gaussian smearing of 0.01 eV, a dipole correction, and no spin unless a note says so. A value is r²SCAN+rVV10's unless it names another method.", "vibrations": "Each method's force constants are from central differences of its forces, at ±0.03 Å, or ±0.015 Å for an H on C, N, O, F or another H. Only the atoms whose positions are listed move: the added and the reacting groups, some other groups whose bond to H the step stretches, shortens or turns, and some of the atoms that hold them. The others are held in place, and atoms that a translation of the slab relates share their constants.", "bands": "A band gathers nearby modes with one assignment, and gives their summed intensity and their mean wavenumber, weighted by the intensities of r²SCAN+rVV10's modes. Another method's modes, and those with every moving H replaced by D, are matched by overlap, and left out where that is poor. Modes under 300 cm⁻¹ aren't given, nor the slab's own, nor most that are dark because like groups move out of phase. A band's coupling is the kinetic energy that the held neighbours would have as free masses, as a share of its own. It's stated from 4%, where the band is less sure, and the band is left out from 8%, or from 30% for a ligand's own motion. Some that are given still lie among the slab's own phonons, and would mix with them.", "assignments": "Our code makes the assignments, by each bond's share of the potential energy and the bends' kinetic energies. Shares are rough for bends, and for bonds in a ring or a bridge, so a name with a share under half is unsure too. “On” lists a group's bonded neighbours, and a dash says nothing of a bond's order. Symmetric and antisymmetric compare a bridge's bonds to like atoms, and otherwise the like bonds of the atom that is named first. A skeletal bend changes the directions of the named atom's bonds to heavy atoms. Its share is scaled down above 1100 cm⁻¹, where such motion is mostly recoil. A force constant is the Cartesian one between the bond's two atoms, along the bond, and not a valence one.", "intensities": "An intensity is the usual double-harmonic one, per mole of cells, for only the named directions of the field. The normal one is from the slope of the whole cell's dipole, so it includes the slab's screening, and is that for a field in the vacuum. That slope is found from the forces in fields of ±0.1 V/Å in PBEsol, and otherwise from the displacements. The in-plane one sums both directions, from PBEsol's Born charges by perturbation theory, with no dipole correction. These are rough on so few k-points, and what their sum misses zero by is taken off the slab's own heavy atoms.", "anharmonicity": "“With anharmonicity” is an estimate for stretches of H, which takes each bond as a Morse oscillator whose exponent is from DFT's forces at ±0.06 Å, with one exponent for all of a carbon's H. It's rough for hydrogen-bonded groups."}, "known_errors": ["Against 27 measured bands of groups on oxides and nitrides, mostly as powders or films, r²SCAN+rVV10's wavenumbers (with anharmonicity for stretches of H, and otherwise harmonic) are a median 1.5% off, or 27 cm⁻¹, with 11 too high. 25 are within 6%, and the worst is 9% off. Of 24 differences of 20 cm⁻¹ or more between like bands, 19 have the right sign, and their median error is 60%. 2 more measured bands couldn't be matched with a calculated one. 1 hadn't finished, and couldn't turn the verdict. That missed our marks, which were a median of 2.5%, nine in ten within 6%, four signs in five, and differences to 50%.", "Intensities weren't checked on surfaces. In 21 measured bands of 8 small gases, r²SCAN+rVV10's are a median 18% off, and lie between 0.7 and 1.6 times the measured ones, which are themselves unsure by 10 to 20%.", "The former's intensities of over 10 km/mol changed by a median of under 1% (at most 87%).", "The former's intensities of over 10 km/mol changed by a median 3% (at most 25%).", "Wavenumbers are unscaled, and are for this one structure at rest, with its periodic images moving in phase. Overtones, Fermi resonances, line widths, temperature, other conformers and sites, and coupling to groups that are held are all left out."], "doubts": ["Some of these results are doubtful; see the notes after them."], "before_the_step": {"moving_atoms": "H₂O₂", "modes_given": "5 of 12", "bands": [{"assignment": "O–H stretch of OH on two In", "at": "O130", "modes": 1, "harmonic_per_cm": {"r²SCAN+rVV10": 3801, "rev-vdW-DF2": 3669, "PBEsol": 3702}, "with_anharmonicity_per_cm": 3614, "harmonic_with_D_per_cm": 2768, "in_plane_intensity_km_per_mol": {"PBEsol": 0.4}, "bond_Å": {"r²SCAN+rVV10": 0.962, "rev-vdW-DF2": 0.973, "PBEsol": 0.973}, "force_constant_eV_per_Å2": 50.1}, {"assignment": "O–H stretch of OH on three In", "at": "O128", "modes": 1, "harmonic_per_cm": {"r²SCAN+rVV10": 3783, "rev-vdW-DF2": 3653, "PBEsol": 3686}, "with_anharmonicity_per_cm": 3597, "harmonic_with_D_per_cm": 2754, "in_plane_intensity_km_per_mol": {"PBEsol": 1.0}, "bond_Å": {"r²SCAN+rVV10": 0.964, "rev-vdW-DF2": 0.974, "PBEsol": 0.974}, "force_constant_eV_per_Å2": 49.5}, {"assignment": "bend of OH on two In", "at": "O130", "modes": 1, "harmonic_per_cm": {"r²SCAN+rVV10": 757, "rev-vdW-DF2": 744, "PBEsol": 750}, "harmonic_with_D_per_cm": 567, "normal_intensity_km_per_mol": {"r²SCAN+rVV10": 0.2, "rev-vdW-DF2": 0.2, "PBEsol": 0.2}}, {"assignment": "bend of OH on three In", "at": "O128", "modes": 1, "harmonic_per_cm": {"r²SCAN+rVV10": 641, "rev-vdW-DF2": 638, "PBEsol": 635}, "harmonic_with_D_per_cm": 487, "normal_intensity_km_per_mol": {"r²SCAN+rVV10": 0.7, "rev-vdW-DF2": 1.0, "PBEsol": 0.9}}, {"assignment": "bend of OH on three In", "at": "O128", "modes": 1, "harmonic_per_cm": {"r²SCAN+rVV10": 586, "rev-vdW-DF2": 573, "PBEsol": 572}, "harmonic_with_D_per_cm": 437, "normal_intensity_km_per_mol": {"r²SCAN+rVV10": 1.0, "rev-vdW-DF2": 0.9, "PBEsol": 0.9}}], "strongest_left_out_for_their_coupling": ["In–O stretch of OH on two In", "symmetric In–O stretch of OH on three In", "symmetric In–O stretch of OH on two In"], "agreement": "rev-vdW-DF2's wavenumbers lie a mean 2.3% below r²SCAN+rVV10's, and it agrees on the order of 3 of 3 pairs of bands 20 to 200 cm⁻¹ apart. PBEsol's wavenumbers lie a mean 1.9% below r²SCAN+rVV10's, and it agrees on the order of 3 of 3 pairs of bands 20 to 200 cm⁻¹ apart.", "positions_Å": "O128 5.46 11.46 14.19; O130 1.93 11.89 14.48; H134 5.52 11.33 15.14; H138 1.87 12.10 15.42"}, "after_the_step": {"moving_atoms": "In₃MoHO₄Cl", "modes_given": "10 of 30", "bands": [{"assignment": "O–H stretch of OH on three In", "at": "O128", "modes": 1, "harmonic_per_cm": {"r²SCAN+rVV10": 3788, "rev-vdW-DF2": 3653, "PBEsol": 3680}, "with_anharmonicity_per_cm": 3601, "harmonic_with_D_per_cm": 2758, "bond_Å": {"r²SCAN+rVV10": 0.963, "rev-vdW-DF2": 0.974, "PBEsol": 0.974}, "force_constant_eV_per_Å2": 49.6}, {"assignment": "symmetric Mo–O stretch of O on In and Mo", "at": "O130 O140 O141", "modes": 1, "harmonic_per_cm": {"r²SCAN+rVV10": 967, "rev-vdW-DF2": 934, "PBEsol": 948}, "harmonic_with_D_per_cm": 967, "bond_Å": {"r²SCAN+rVV10": 1.728, "rev-vdW-DF2": 1.739, "PBEsol": 1.731}, "force_constant_eV_per_Å2": 40.7}, {"assignment": "antisymmetric Mo–O stretch of O on In and Mo", "at": "O130 O140 O141", "modes": 2, "harmonic_per_cm": {"r²SCAN+rVV10": 900, "rev-vdW-DF2": 872, "PBEsol": 886}, "range_per_cm": [894, 907], "by_field_per_cm": {"normal": 907, "in_plane": 900}, "harmonic_with_D_per_cm": 899, "bond_Å": {"r²SCAN+rVV10": 1.733, "rev-vdW-DF2": 1.743, "PBEsol": 1.735}, "force_constant_eV_per_Å2": 40.0}, {"assignment": "bend of OH on three In", "at": "O128", "modes": 1, "harmonic_per_cm": {"r²SCAN+rVV10": 677, "rev-vdW-DF2": 662, "PBEsol": 664}, "harmonic_with_D_per_cm": 514, "normal_intensity_km_per_mol": {"r²SCAN+rVV10": 0.0, "rev-vdW-DF2": 0.0, "PBEsol": 0.0}}, {"assignment": "bend of OH on three In", "at": "O128", "modes": 1, "harmonic_per_cm": {"r²SCAN+rVV10": 573, "rev-vdW-DF2": 565, "PBEsol": 545}, "harmonic_with_D_per_cm": 442, "normal_intensity_km_per_mol": {"r²SCAN+rVV10": 2.0, "rev-vdW-DF2": 2.6, "PBEsol": 2.1}}, {"assignment": "Mo–Cl stretch of Cl on Mo", "at": "Cl142", "share_percent": 74, "mixed_with": "skeletal bend at Mo on Cl and three O (15%)", "modes": 1, "harmonic_per_cm": {"r²SCAN+rVV10": 452, "rev-vdW-DF2": 440, "PBEsol": 448}, "harmonic_with_D_per_cm": 452, "in_plane_intensity_km_per_mol": {"PBEsol": 1.9}, "bond_Å": {"r²SCAN+rVV10": 2.264, "rev-vdW-DF2": 2.272, "PBEsol": 2.258}, "force_constant_eV_per_Å2": 16.4}, {"assignment": "In–O stretch of O on In and Mo", "at": "O130 O140 O141", "share_percent": 68, "mixed_with": "Mo–Cl stretch of Cl on Mo (17%)", "modes": 1, "harmonic_per_cm": {"r²SCAN+rVV10": 343, "rev-vdW-DF2": 328, "PBEsol": 332}, "harmonic_with_D_per_cm": 343, "bond_Å": {"r²SCAN+rVV10": 2.308, "rev-vdW-DF2": 2.346, "PBEsol": 2.32}, "force_constant_eV_per_Å2": 0.7, "lower_modes": "Most of the intensity with this assignment is in modes under 300 cm⁻¹, which aren't given, if all three directions of the field are summed."}, {"assignment": "skeletal bend at Mo on Cl and three O", "at": "Mo139", "share_percent": 48, "mixed_with": "skeletal bend at In on six O (28%); In–O stretch of O on In and Mo (17%)", "modes": 2, "harmonic_per_cm": {"r²SCAN+rVV10": 336, "rev-vdW-DF2": 326, "PBEsol": 328}, "range_per_cm": [335, 339], "harmonic_with_D_per_cm": 336, "normal_intensity_km_per_mol": {"r²SCAN+rVV10": 0.2, "rev-vdW-DF2": 0.6, "PBEsol": 3.1}}], "strongest_left_out_for_their_coupling": ["In–O stretch of OH on three In"], "agreement": "rev-vdW-DF2's wavenumbers lie a mean 3.0% below r²SCAN+rVV10's, and it agrees on the order of 5 of 5 pairs of bands 20 to 200 cm⁻¹ apart. PBEsol's wavenumbers lie a mean 2.5% below r²SCAN+rVV10's, and it agrees on the order of 5 of 5 pairs of bands 20 to 200 cm⁻¹ apart.", "positions_Å": "In104 2.08 9.09 12.80; In109 -0.06 12.49 13.05; In115 3.83 12.62 13.17; O128 5.60 11.43 14.11; O130 0.44 12.02 15.25; H134 5.52 11.40 15.07; Mo139 1.78 11.11 15.83; O140 1.73 9.57 15.05; O141 3.20 11.95 15.27; Cl142 1.75 10.91 18.09"}, "difference_spectrum": {"about": "r²SCAN+rVV10's harmonic spectrum of the moving groups alone, after the step less before, for a field along the normal, with Gaussian lines 20 cm⁻¹ wide at half height. These are its largest peaks above 1030 cm⁻¹ that come from the bands given, each as the km/mol of one line of the same height. A band that only shifts makes a loss beside a gain, though one of the two can be too low or too weak to be listed. Gases aren't included. Nor are any groups that were held, whose intensities can change by as much or more, as an adsorbate screens or turns them.", "peaks": [{"per_cm": 3804, "mostly": "O–H stretch of OH on two In"}, {"per_cm": 3789, "mostly": "O–H stretch of OH on three In"}, {"per_cm": 3776, "mostly": "O–H stretch of OH on three In"}], "held_groups": "By PBEsol's forces in fields of ±0.1 V/Å, and with each bond as a local mode, the held bonds' stretches' summed normal intensity goes from 63 to 56 km/mol for 4 O–H."}, "notes_on_the_results": {"doubts": ["PBEsol's force constants after the step are noisy, as two that should be equal differ by 0.6 eV/Å²."]}, "run_times": ["r²SCAN+rVV10 relaxation in VASP, after a rough warm-up in PBEsol, 2 runs (138 to 141 atoms): 2,932 to 5,119 s each on 32 vCPUs (Intel Xeon).", "r²SCAN+rVV10 force constants and dipole derivatives by finite differences in VASP, after a rough warm-up in PBEsol, 7 runs (138 to 141 atoms): 4,826 to 9,611 s each on 32 vCPUs (AMD EPYC, Intel Xeon).", "rev-vdW-DF2 relaxation in VASP, after a rough warm-up in PBEsol, 2 runs (138 to 141 atoms): 2,142 to 2,534 s each on 32 vCPUs (AMD EPYC).", "rev-vdW-DF2 force constants and dipole derivatives by finite differences in VASP, after a rough warm-up in PBEsol, 5 runs (138 to 141 atoms): 2,480 to 7,501 s each on 32 vCPUs (AMD EPYC).", "PBEsol relaxation in VASP, after a rough warm-up in PBEsol, 2 runs (138 to 141 atoms): 1,199 to 2,045 s each on 32 vCPUs (AMD EPYC).", "PBEsol force constants and dipole derivatives by finite differences in VASP, after a rough warm-up in PBEsol, 4 runs (138 to 141 atoms): 1,487 to 5,600 s each on 32 vCPUs (AMD EPYC).", "PBEsol Born charges by perturbation theory in VASP, after a rough warm-up in PBEsol, 2 runs (138 to 141 atoms): 11,883 to 14,103 s each on 32 vCPUs (AMD EPYC).", "PBEsol forces in two fields along the normal in VASP, after a rough warm-up in PBEsol, 2 runs (138 to 141 atoms): 601 to 615 s each on 32 vCPUs (AMD EPYC)."]}